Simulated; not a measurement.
{"fragment": "CH3CH2I", "formula": "C2H5I", "covered_by": "Cl*, 6 in the cell, or 6.0 a nm²", "face": "Rh(111)", "about": "Part of a network of reactions for the thermal atomic layer deposition of Rh on itself. The slab was cut from the crystal at rev-vdW-DF2's lattice (a = 3.811 Å), and is 6.6 Å thick, with its lowest 50% of atoms held. In rev-vdW-DF2's tests of this slab with Cl, CO and an adatom, a finer k-mesh than the energies' moved an energy of adsorption by up to 0.01 eV (0.6%), a wider cell (where the site was the same) by 0.04 eV (2.1%), and more held layers by 0.06 eV (3.0%), where the percentages are of those energies' mean size. The clean slab has no moment in rev-vdW-DF2, but r²SCAN+rVV10 has a magnetic state that is 3 meV an atom lower, which isn't used.", "method": "Plane-wave PAW DFT in our DFT code. rev-vdW-DF2 made the structures and vibrations, from starts that learned potentials proposed, and r²SCAN+rVV10, optB88-vdW and RPBE are single points on those structures. optB88-vdW is close kin to rev-vdW-DF2, so their agreement shows little. RPBE has no dispersion, so it binds large fragments too weakly, to the slab and to each other. A star marks what is adsorbed. Energies are electronic, with no zero-point energy unless they say so. PET-MAD ran with D3 dispersion. The slab is Rh64, with its lowest 32 atoms held, in a cell of 1.01 nm² by 25 Å, with a dipole correction. Its k-mesh is 2×2 shifted for structures and 3×3 shifted for energies, which are extrapolated from a Gaussian smearing of 0.2 eV. Each energy had a search for lower electronic states. rev-vdW-DF2's also tested for a magnet, and the other methods have spin only where it found one. In a bond or a structure the slab's atoms are marked (s) and the layer's (l), and z is from the slab's highest atom under the layer alone. Atoms count as bonded within 1.22 times the sum of their covalent radii plus 0.1 Å, and hollows of different stacking aren't told apart. Wavenumbers are with the slab held still, so by the reduced mass the stretch of a bond to one of its atoms is too low, by up to about half where that atom is much the lighter. The layer is held still too, so the stretch of a heavy atom's bond to one of its light atoms can be several times too low. The layer's copies are spectators, and whatever the equation names is added to them. Every structure has that same count, which stay whole on the slab but are arranged anew, and its energy is taken against the layer alone, as its own search arranged it, which needn't be the lowest way. What is added can squeeze the spectators into the rest of a small cell, which can cost more than on a wide face at this coverage. Only a metal atom that is added, bare or in a complex, may bond to spectators, and not if one of its ligands is their like. Any other bond to one counts as another species, and so as another step. Whether such a layer would form, or last at a process's temperature, isn't tested here.", "the_layer_alone_in_rev-vdW-DF2": {"copies_by_their_bonds": {"Cl to 3 Rh": 4, "Cl to 2 Rh": 2}}, "known_errors": ["Against 9 binding energies of H, O and small molecules on Ru, Rh and Ir, derived from measurements, the mean absolute error was 0.33 eV (29% of the mean size) in rev-vdW-DF2, 0.49 (43%) in r²SCAN+rVV10, 0.33 (29%) in optB88-vdW and 0.29 (25%) in RPBE. In rev-vdW-DF2, all of them were too strong. RPBE's error is mostly that of NH₃ and two alkanes, which it binds too weakly or not at all. In rev-vdW-DF2, 7 differences between them of over 0.2 eV (0.61 on average) were 25% off, and 100% had the right sign. So rev-vdW-DF2 missed our pass mark (0.2 eV and 25%, with differences under 50% off and 85% right in sign). Trends between faces are barely tested. No measured case had a halogen, a precursor or a large ligand, or was on Mo or a compound.", "That check is of clean faces. Among spectators only two values were checked, water's binding among O on Ru and CO's barrier to burning among O on Rh (with 0.44 of a layer, against the measured 0.5), and the mean absolute error was 0.18 eV (20% of the mean size) in rev-vdW-DF2, 0.33 (37%) in r²SCAN+rVV10, 0.18 (21%) in optB88-vdW and 0.27 (30%) in RPBE. These are too few for a pass.", "A lower arrangement may exist. A fragment that is no step's reactant has seldom had such a start.", "Of 161 random states and tops on covered faces, a search twice as long from another seed found one lower by over 0.1 eV for 29 (18%), by 1.12 eV at most, and only a higher one for 25. It found one for 1 of the 2 that had none.", "In 14 random cases with no spin in the narrower cells, VASP's r²SCAN+rVV10 gave the saddles' heights over their two ends within 0.008 eV of this program's on average (1.0% of their mean size), and 0.04 eV at worst."], "search": "The learned potential PET-MAD relaxed 72 starts, and then 32 changes to the lowest. Another learned potential relaxed the lowest again. DFT relaxed 5 of the proposed structures.", "reaction": "CH3CH2I(g) → CH3CH2I*", "its_energy_eV": {"covered": {"rev-vdW-DF2": -1.02, "r²SCAN+rVV10": -1.23, "optB88-vdW": -1.12, "RPBE": 0.04, "range": "1.27 eV, 149% of their mean size (0.21 eV without RPBE)", "signs": "differ, but only by RPBE's"}, "clean": {"rev-vdW-DF2": -1.34, "r²SCAN+rVV10": -1.57, "optB88-vdW": -1.32, "RPBE": -0.32}}, "rise_from_the_clean_face_eV": {"rev-vdW-DF2": 0.31, "r²SCAN+rVV10": 0.34, "optB88-vdW": 0.2, "RPBE": 0.35, "range": "0.15 eV, 50% of their mean size (0.14 eV without RPBE)", "signs": "agree"}, "in_rev-vdW-DF2": {"bonded": "I to 1 Rh", "bonded_on_the_clean_face": "I to 3 Rh", "bonds_to_the_slab_Å": {"I8–Rh(s)": [2.66]}, "own_bonds_Å": {"C1–H2": 1.1, "C1–H3": 1.1, "C1–H4": 1.1, "C1–C5": 1.51, "C5–H6": 1.09, "C5–H7": 1.09, "C5–I8": 2.21}, "bader_charge_e": 0.29, "bader_charges_e": {"C1": 0.04, "H2": 0.03, "H3": 0.02, "H4": 0.01, "C5": -0.13, "H6": 0.06, "H7": 0.05, "I8": 0.21}, "work_function_eV": {"the_layer_alone": 5.45, "with_it": 4.66}, "wavenumbers_cm-1": "43 47 65 80 95 148 243 248 449 729 933 943 1037 1165 1205 1361 1413 1430 1443 2936 2995 3008 3027 3076", "to_the_nearest_spectators_Å": ["H6–Cl(l) 2.80", "H7–Cl(l) 2.81", "H6–Cl(l) 3.41"], "structure_Å": "C1 0.00 0.00 4.80; H2 -0.49 -0.91 4.41; H3 -0.77 0.62 5.28; H4 0.73 -0.29 5.57; C5 0.63 0.81 3.69; H6 -0.05 1.08 2.88; H7 1.18 1.69 4.04; I8 2.19 -0.39 2.69; Rh(s) 2.22 -0.03 0.06; Cl(l) -1.91 -0.74 1.85; Cl(l) 1.61 3.57 1.99; Cl(l) -1.95 3.72 1.87"}, "run_times": ["a search for a fragment's layers with the learned potential PET-MAD (80 atoms): 1,320 s on 16 vCPUs (AMD EPYC).", "anneals by molecular dynamics, and relaxations with a learned potential, and not DFT (70 atoms): 82 s on one shared H100.", "relaxations with a learned potential, and not DFT, 2 runs (70 to 78 atoms): 1 to 3 s each on one shared H100.", "rev-vdW-DF2 relaxation of a slab in our DFT code, 9 runs (70 to 78 atoms): 43 to 244 s each on 16 vCPUs (AMD EPYC, Intel Xeon).", "rev-vdW-DF2 single point on a slab in our DFT code, with a search for lower electronic states, 4 runs (70 to 78 atoms): 23 to 738 s each on 16 vCPUs (AMD EPYC, Intel Xeon).", "a search for a fragment's poses with the learned potential PET-MAD (72 atoms): 374 s on 16 vCPUs (AMD EPYC).", "a search for a fragment's poses among spectators with the learned potential PET-MAD (78 atoms): 529 s on 16 vCPUs (Intel Xeon).", "r²SCAN+rVV10 single point on a slab in our DFT code, with a search for lower electronic states, 2 runs (70 to 78 atoms): 138 to 145 s each on 16 vCPUs (AMD EPYC).", "optB88-vdW single point on a slab in our DFT code, with a search for lower electronic states, 2 runs (70 to 78 atoms): 42 to 55 s each on 16 vCPUs (AMD EPYC).", "RPBE single point on a slab in our DFT code, with a search for lower electronic states, 2 runs (70 to 78 atoms): 34 to 62 s each on 16 vCPUs (AMD EPYC).", "rev-vdW-DF2 force constants of an adsorbate by finite differences in our DFT code, 2 runs (78 atoms): 417 to 1,215 s each on 16 vCPUs (AMD EPYC, Intel Xeon)."]}